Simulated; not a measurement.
{"formula": "Mn4Rh2As3", "space_group": "Amm2", "property": "plasma frequency and Fermi velocity", "method": {"name": "r²SCAN", "program": "The DFT code and BoltzTraP2 26.3.1", "known_error": "In our tests on 28 metals, its plasma frequencies missed the measured ones by 13% in the median and were mostly too high, most of all in the magnets Fe and FeSn, at 1.7 and 2.6 times the measured."}, "notes": ["BoltzTraP2 interpolated the bands from 248 irreducible k-points. The sums over the Fermi surface are at 300 K, without spin–orbit coupling. The plasma frequency is Drude's, unscreened. All electrons are taken to have one mean free path λ, which isn't calculated. Correlations that make electrons heavier are left out.", "These are the figures of the magnetic order that is given, and can change much with that order.", "The remaining notes are on the crystal's structure and ground state.", "r²SCAN can give a metal moments that are too large, or that the real one lacks, and can choose the wrong order.", "r²SCAN's large moments on Mn made several metals' volumes over 5% too large in our tests."], "structure": {"cell": {"a": 3.715, "b": 11.24, "c": 6.552}, "sites": [["Mn", "2a", 0, 0, 0], ["Mn", "2b", 0.5, 0, 0.3438], ["Mn", "4d", 0, 0.2092, 0.401], ["Rh", "4e", 0.5, 0.1282, 0.7376], ["As", "2a", 0, 0, 0.5965], ["As", "4e", 0.5, 0.1674, 0.1081]], "relaxed_in": "r²SCAN", "starting_structure": "a calculated one, made by putting other elements into a structure from the Materials Project or the Crystallography Open Database and relaxing it with the learned potential PET-OMat"}, "values": {"plasma_frequency_eV": 2.45, "rms_fermi_velocity_1e5_m_per_s": 3.09, "resistivity_times_mean_free_path_1e-16_ohm_m2": 28.2, "lowest_plasma_frequency_eV": 1.59, "highest_plasma_frequency_eV": 3.38, "resistivity_times_mean_free_path_along_best_axis_1e-16_ohm_m2": 15.8, "resistivity_times_mean_free_path_along_worst_axis_1e-16_ohm_m2": 58.9, "spin_polarisation_of_current_percent": 12}, "ground_state": {"method": "r²SCAN", "program": "dft", "energy_above_hull_meV_per_atom": 10, "magnetic_order": "ferrimagnetic"}, "notes_on_the_results": {"notes": ["The plasma frequency is 3.38 eV along a, 2.03 along c and 1.59 along b, with a root mean square of 2.45.", "The resistivity times λ is 15.8 × 10⁻¹⁶ Ω m² along a, 38.3 along c and 58.9 along b, with a harmonic mean of 28.2.", "The mean plasma frequency is 1.84 eV for the majority spin and 1.63 eV for the minority spin, which add in squares. In these sums the two spins have 0.14 and 0.23 states per eV and atom, with root-mean-square velocities of 3.78 and 2.59 × 10⁵ m/s. With one relaxation time, the current's spin polarisation is 12%, in favour of the majority spin."]}, "run_times": {"this_property": ["r²SCAN single point with band energies, 3 runs (9 atoms, 704 k-points, spin-polarised): from 32 s (bands at 100 k-points) to 47 s (bands at 320 k-points) on 16 vCPUs (AMD EPYC), summing to 2.0 min.", "BoltzTraP2, band interpolation and Boltzmann transport, 2 runs (9 atoms, 8 bands): 6 s (100 irreducible k-points) and 6 s (248 irreducible k-points) on 4 vCPUs (AMD EPYC).", "Together these used 33 vCPU-minutes."]}}